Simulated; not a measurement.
{"formula": "CsRbWF6", "space_group": "P-31c", "property": "a calculation that gave no result", "of": {"calculation": "magnetocrystalline anisotropy", "settings": {"functional": "r2SCAN", "self-consistent": false}}, "method": {"name": "magnetocrystalline anisotropy, for the crystal as relaxed in r²SCAN+U (U = 3 eV on W)", "program": "dft"}, "notes": ["The remaining notes are on the crystal's structure and ground state.", "The gap in r²SCAN+U may be too narrow, but a U on Mo or W can also open a gap in a crystal that is really a metal.", "The magnetic orders were compared without spin–orbit coupling, which is strong on W, and can change which is lowest.", "r²SCAN+U can choose the wrong magnetic order, or give one to a crystal that really has none."], "caution": "The crystal's structure or ground state is in some doubt; see the notes after the results.", "structure": {"cell": {"a": 6.647, "c": 10.834}, "sites": [["Cs", "2b", 0, 0, 0], ["Rb", "2c", "1/3", "2/3", 0.25], ["W", "2d", "2/3", "1/3", 0.25], ["F", "12i", 0.0893, 0.4239, 0.6441]], "relaxed_in": "r²SCAN+U (U = 3 eV on W)", "starting_structure": "a calculated one from the Alexandria database"}, "ground_state": {"method": "r²SCAN+U", "program": "dft", "energy_above_hull_meV_per_atom": 52, "magnetic_order": "ferromagnetic", "kind_of_order_is_decided_in_this_method": false}, "notes_on_the_results": {"notes": ["The anisotropy is not settled, since the spins' response to spin–orbit coupling could not be solved in second variation. Self-consistent runs, which don't need that response, weren't made.", "The remaining notes are on the crystal's structure and ground state.", "The magnetic order is undecided, since the lowest states are too close to rank with confidence.", "The gap depends on the order: in r²SCAN+U and on the same k-points, another state, with opposed spins and no net moment, has a gap that is 0.06 eV wider."]}, "run_times": {"this_calculation": ["r²SCAN single point with force-theorem magnetic anisotropy, stopped by an error (18 atoms, 24 k-points, spin-polarised): 32 s on 16 vCPUs (Intel Xeon).", "r²SCAN single point, 2 runs (18 atoms, spin-polarised): 39 s (24 k-points) and 42 s (48 k-points) on 4 vCPUs (Intel Xeon).", "pymatgen, Ewald sums of magnetic dipoles: 1 s on 4 vCPUs (AMD EPYC).", "Together these used 14 vCPU-minutes."]}}